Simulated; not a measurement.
{"formula": "MgMnGa2O6", "space_group": "R3", "property": "effective masses", "method": {"name": "r²SCAN+U without spin–orbit coupling or phonons, as the bare bands' conductivity masses, averaged over each edge's carriers at 300 K", "program": "The DFT code and BoltzTraP2 26.3.1"}, "notes": ["A carrier's mass is the harmonic mean over directions.", "The distance to the next band is the least at one k-point, among the states within 0.1 eV of the edge.", "The masses are averaged over magnetic domains.", "The moments are held in their order, which a real crystal may have lost at 300 K. Another order, even of nearly the same energy, can halve or double a heavy mass.", "These masses can depend strongly on the U, and with the same U two codes differed by a quarter in one of our tests. Real carriers in such a crystal may hop as small polarons, which are left out.", "The remaining notes are on the crystal's structure and ground state.", "In our tests on oxides, the gap in r²SCAN with a U missed measured ones by 0.5 eV on average, and was about as often too wide as too narrow.", "r²SCAN+U can choose the wrong magnetic order, or give one to a crystal that really has none."], "caution": "Some of these results are doubtful; see the notes after them.", "values": {"electron_mass_mₑ": 3.7, "electron_masses_by_direction_mₑ": {"in the ab plane": 4.2, "along c": 3.1}, "electron_density_of_states_mass_mₑ": 7.3, "effective_density_of_conduction_states_at_300_K_per_cm3": 5e+20, "distance_to_the_next_conduction_band_of_its_spin_eV": 0.1, "hole_mass_mₑ": 8.4, "hole_masses_by_direction_mₑ": {"in the ab plane": 8.6, "along c": 7.9}, "hole_density_of_states_mass_mₑ": 11, "effective_density_of_valence_states_at_300_K_per_cm3": 9.7e+20, "distance_to_the_next_valence_band_of_its_spin_eV": 0.02}, "structure": {"cell": {"a": 4.978, "c": 13.484}, "sites": [["Mg", "3a", 0, 0, 0], ["Mn", "3a", 0, 0, 0.4882], ["Ga", "3a", 0, 0, 0.2841], ["Ga", "3a", 0, 0, 0.7919], ["O", "9b", 0.0125, 0.7137, 0.3967], ["O", "9b", 0.0241, 0.3459, 0.5581]], "relaxed_in": "r²SCAN+U (U = 1.7 eV on Mn)", "starting_structure": "a calculated one from the Alexandria database"}, "ground_state": {"method": "r²SCAN+U", "program": "dft", "energy_above_hull_meV_per_atom": 26, "magnetic_order": "antiferromagnetic"}, "notes_on_the_results": {"notes": ["The magnetic cell is twice as large as the crystal's primitive cell. That folds the bands, so the next band can be the same one, brought from another wavevector."], "on_the_method": {"known_error": "We have no test on magnets or on bands as narrow as its electrons' and holes', whose masses depend strongly on the functional and the U, and whose real carriers often hop as small polarons."}}, "run_times": {"this_property": ["r²SCAN+U single point with band energies, 6 runs (20 atoms, 256 k-points, spin-polarised): from 54 s (bands at 2 k-points) to 2.0 min (bands at 320 k-points) on 16 vCPUs (AMD EPYC), summing to 9.0 min.", "BoltzTraP2, band interpolation and Boltzmann transport (20 atoms, 18 bands, 455 irreducible k-points): 19 s on 4 vCPUs (AMD EPYC).", "Together these used 2.4 vCPU-hours."]}}